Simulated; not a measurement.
{"formula": "Rb5Hf2F13", "space_group": "C2/m", "property": "electric field gradients and quadrupole couplings", "method": {"name": "r²SCAN", "program": "dft", "known_error": "In our tests on 74 crystals, 83 quadrupole couplings of various elements lay typically 10% from the measured ones, and within 25% four times in five, though small ones can be far off."}, "notes": ["The gradients are for atoms at rest. Vzz is the tensor's principal value of largest size. A coupling is the size of eQVzz/h, for the isotope's tabulated quadrupole moment Q (Stone, IAEA, INDC(NDS)-0833, 2021). A site's number counts its element's sites in the structure's order.", "Spin–orbit coupling is left out, which can move the gradients at and beside Hf. In our tests it moved some heavy elements' by next to nothing, and Bi's in Bi₂Se₃ by over half.", "The remaining notes are on the crystal's structure and ground state.", "The gap of a halide in r²SCAN is typically 25 to 35% too narrow, by our tests."], "caution": "Some of these results are doubtful; see the notes after them.", "values": {"sites": {"Rb1": {"Vzz_1e21_V_per_m2": 7.32, "asymmetry": 0.46, "Vzz_axis": "at 73° to its shortest bond (to F)", "isotope": "87Rb", "quadrupole_coupling_size_MHz": 23.6, "highest_NQR_line_MHz": 12.2}, "Rb2": {"Vzz_1e21_V_per_m2": -5.02, "asymmetry": 0.66, "Vzz_axis": "along b", "isotope": "87Rb", "quadrupole_coupling_size_MHz": 16.2, "highest_NQR_line_MHz": 8.66}, "Rb3": {"Vzz_1e21_V_per_m2": -2.16, "asymmetry": 0.64, "Vzz_axis": "at 45° to its shortest bond (to F)", "isotope": "87Rb", "quadrupole_coupling_size_MHz": 6.99, "highest_NQR_line_MHz": 3.72}, "Hf": {"Vzz_1e21_V_per_m2": 13.3, "asymmetry": 0.85, "isotope": "177Hf", "quadrupole_coupling_size_MHz": 1085, "highest_NQR_line_MHz": 215}, "F1": {"Vzz_1e21_V_per_m2": 10.1, "asymmetry": 0.18}, "F2": {"Vzz_1e21_V_per_m2": 4.65, "asymmetry": 0.59}, "F3": {"Vzz_1e21_V_per_m2": 5.87, "asymmetry": 0.42}, "F4": {"Vzz_1e21_V_per_m2": 4.65, "asymmetry": 0.72}}}, "structure": {"cell": {"a": 12.953, "b": 6.39, "c": 9.191, "beta": 97.94}, "sites": [["Rb", "2a", 0, 0, 0], ["Rb", "4i", 0.1531, 0, 0.4283], ["Rb", "4i", 0.2781, 0, 0.84], ["Hf", "4i", 0.4275, 0, 0.2688], ["F", "2d", 0, 0.5, 0.5], ["F", "8j", 0.0464, 0.2934, 0.2572], ["F", "8j", 0.1305, 0.3065, 0.9022], ["F", "8j", 0.1666, 0.2954, 0.6392]], "relaxed_in": "r²SCAN", "starting_structure": "a guess, made by putting other elements into another crystal's structure, and relaxing or resizing it with learned potentials"}, "ground_state": {"method": "r²SCAN", "program": "dft", "energy_above_hull_meV_per_atom": 2, "magnetic_order": "none"}, "notes_on_the_results": {"notes": ["Where the asymmetry is near 1, Vzz's sign and axis say little."]}, "run_times": {"this_property": ["r²SCAN single point with electric field gradients (20 atoms, 108 k-points): 16 s on 16 vCPUs (Intel Xeon)."]}}